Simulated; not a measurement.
{"formula": "Nb2Ni3Si", "space_group": "P6_3/mmc", "property": "magnetic moments under pressure", "method": {"name": "r²SCAN, from cells of slightly less and more volume with the shape and atoms relaxed, at 0 K", "program": "dft", "known_error": "In our tests of r²SCAN on three strongly magnetic metals, the net moment's fall with pressure was within 12% of the measured one in two of them, but three times too small in YFe₂, and in 29 crystals whose d ln m/d ln V was 1 or more, another meta-GGA found no magnetic order in half, and typically differed by a factor of two in the rest."}, "notes": ["The remaining notes are on the crystal's structure and ground state.", "r²SCAN can give a metal moments that are too large, or that the real one lacks, and can choose the wrong order."], "structure": {"cell": {"a": 4.848, "c": 7.624}, "sites": [["Nb", "4f", "1/3", "2/3", 0.0632], ["Ni", "6h", 0.8314, 0.6628, 0.25], ["Si", "2a", 0, 0, 0]], "relaxed_in": "r²SCAN", "starting_structure": "a calculated one from the Materials Project"}, "values": {"log_moment_slope_with_log_volume": 1.26, "hydrostatic_bulk_modulus_GPa": 221}, "ground_state": {"method": "r²SCAN", "program": "dft", "energy_above_hull_meV_per_atom": 9, "magnetic_order": "ferromagnetic"}, "notes_on_the_results": {"notes": ["With 2% less and more volume (steps of 0.02 in ln V), and the shape and atoms relaxed, in the same magnetic order, the pressure changes by +4.62 and −4.24 GPa, which is a bulk modulus of 221 GPa. Each 1% of volume changes a by 0.35% and c by 0.29%.", "The integral of the spin density's size, which is 0.56 μB per atom, changes by −2.59% when squeezed and by +2.43% when stretched, so d ln m/d ln V is 1.26. The net moment changes by −0.068 and +0.062 μB per formula unit."]}, "run_times": {"this_property": ["r²SCAN relaxation in a fixed cell, 5 runs (12 atoms, 700 k-points, spin-polarised): from 16 s (1 step) to 72 s (3 steps) on 16 vCPUs, summing to 2.8 min."]}}